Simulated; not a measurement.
{"formula": "ZrTiAl4", "space_group": "F-43m", "property": "Bader charges", "method": {"name": "r²SCAN, with Bader's analysis of the density", "program": "our DFT code", "known_error": "In our tests on over 100 crystals, our DFT code's and VASP's mean charges of an element differed by 0.01 e in the median, and by about 0.3 e at most, in perchlorates, where our DFT code's match a calculation with all the electrons."}, "notes": ["A Bader charge is not an oxidation state: in a salt it's usually smaller, and in an alloy it also counts how the atoms share the space.", "Our own script averages the atoms' charges, and gives any maximum of the density on a bond between two like atoms of a non-metal or metalloid to those atoms.", "Electrons between the atoms, as in an electride, count as an atom's unless the density has a maximum there."], "values": {"mean_charges_e": {"Zr": 0.94, "Ti": 0.9, "Al": -0.46}, "mean_basin_volumes_Å3": {"Zr": 17.3, "Ti": 13.9, "Al": 17.3}}, "structure": {"cell": {"a": 7.38}, "sites": [["Zr", "4a", 0, 0, 0], ["Ti", "4c", 0.25, 0.25, 0.25], ["Al", "16e", 0.6249, 0.6249, 0.6249]], "relaxed_in": "r²SCAN", "starting_structure": "a calculated one from the Alexandria database"}, "ground_state": {"method": "r²SCAN", "program": "our DFT code", "energy_above_hull_meV_per_atom": 51, "magnetic_order": "none"}, "run_times": {"this_property": ["Our DFT code, r²SCAN single point with Bader charges (6 atoms, 1,024 k-points): 19 s on 4 vCPUs (Intel Xeon)."]}}